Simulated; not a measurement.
{"formula": "CuHg2AlTe4", "space_group": "Pmn2_1", "property": "point defect", "of": {"defect": "La on Hg's site"}, "method": {"name": "r²SCAN+rVV10 supercell at one k-point, searched from several starting structures in PBEsol, corrected for its size, and set against HSE06's band edges", "program": "VASP 6.6.1, with our DFT code for the band edges and the permittivity, and pydefect 0.10.1 for the correction"}, "notes": ["Where La has a partly filled d or f shell, its levels are less sure, since r²SCAN misplaces such a shell.", "The remaining notes are on the crystal's structure and ground state.", "The ground state's two gaps alone don't show whether spin–orbit coupling has inverted the bands.", "r²SCAN+rVV10 puts Cu's and Ag's filled d levels too high, so such a compound's gap is typically 0.6 to 1.1 eV too narrow, and can close.", "With spin–orbit coupling a gap in r²SCAN+rVV10 is usually too narrow, unless the bands are inverted, so it needn't be nearer the real one than the gap without."], "caution": "Some of these results are doubtful; see the notes after them.", "values": {"host_band_gap_eV": 1.01, "stable_charges": [1, -1], "transition_levels": [{"charges": "+1/-1", "above_valence_band_eV": 0.79, "below_conduction_band_eV": 0.22}], "formation_energy_with_fermi_level_at_valence_band_top_eV": {"+1": 1.05, "-1": 2.62}, "formation_energy_with_fermi_level_in_mid_gap_eV": 1.55, "growth_for_these_energies": {"favours_the_defect": "most", "chemical_potentials_from_elements_at_0_K_eV": {"La": -4.29, "Hg": 0.0}, "in_equilibrium_with": ["the phases into which the crystal would decompose, in its place", "elemental Cu", "solid HgTe from the Materials Project", "solid CuAlTe₂ from the Materials Project", "solid LaTe₂ from the Materials Project", "solid HgAl₂Te₄ from the Materials Project"]}}, "structure": {"cell": {"a": 8.758, "b": 7.67, "c": 7.291}, "sites": [["Cu", "2a", 0, 0.1577, 0], ["Hg", "4b", 0.2475, 0.3282, 0.4918], ["Al", "2a", 0, 0.8324, 0.4999], ["Te", "2a", 0, 0.1446, 0.6475], ["Te", "2a", 0, 0.8524, 0.1398], ["Te", "4b", 0.244, 0.3191, 0.1053]], "relaxed_in": "r²SCAN+rVV10", "starting_structure": "a calculated one from the Alexandria database"}, "ground_state": {"method": "r²SCAN+rVV10", "program": "our DFT code", "energy_above_hull_meV_per_atom": 7, "magnetic_order": "none"}, "notes_on_the_results": {"notes": ["Charges from +1 to −1 were calculated, in a supercell of 48 atoms whose images lie 10.6 Å apart. There, at one mean-value k-point, away from Γ, VASP relaxed 13 defect structures with PBEsol, and then, with r²SCAN+rVV10, the best at each charge that the defect held. A relaxation stops, often at its first step in the second functional, once it is predicted to gain under 4 meV more in the first or 8 meV in the second, and that gain is counted. One that runs out of steps may have up to 50 meV left. The size correction (after Kumagai and Oba) uses a static permittivity of 13.6 to 15.5 by axis, from our DFT code's perturbation theory with r²SCAN. That functional gives this crystal a direct gap of only 0.54 eV, so the permittivity is a rough one, from a coarse k-mesh that avoids the points of high symmetry.", "Aligned by the mean electrostatic potential, HSE06's valence-band top lies 0.31 eV below r²SCAN+rVV10's, and its conduction-band bottom 0.18 eV above r²SCAN+rVV10's, whose gap is 0.52 eV with the supercell's settings. These values leave out spin–orbit coupling, which narrows the ground state's gap by 0.19 eV. Unless it is said below, a deep level stays put while those edges move, so its depth changes by that edge's shift.", "The level (+1/−1) takes more than one electron at once (negative U), and there the charge 0 lies 0.22 eV higher by a hydrogen-like estimate.", "At a charge of +1, it has 6 Te at 3.06 to 3.49 Å, 2 Cu at 3.07 to 3.38 Å and 2 Al at 3.35 to 3.71 Å, where Hg had 4 Te at 2.82 Å (of which 1 Te is now 4.46 Å away), and lies 2.1 Å off the site. At a charge of −1, it has 5 Te at 3.09 to 3.75 Å, 1 Hg at 3.13 Å, 2 Cu at 3.27 to 3.57 Å and 1 Al at 3.49 Å, where Hg had 4 Te at 2.82 Å (of which 1 Te is now 3.94 Å away), and lies 1.5 Å off the site, and one Hg atom has moved 1.9 Å towards the defect's site.", "These energies put the crystal 7 meV per atom above its competing phases of other formulas, which is within the functional's error, so it is taken as level with them, which narrows the chemical potentials' range or fixes them.", "At a charge of +1 it has moved so far that it is really an interstitial beside a vacancy. This La has its usual valence at a charge of +1, so at −1 the last electrons may be trapped on the host's atoms beside it. Only the nearest neighbours are listed, so longer bonds may be left out."], "on_the_method": {"known_error": "Twenty donors' levels were 0.15 eV from measured ones on average, but the seven deeper than 0.1 eV were 0.4 off and the worst 1.4; formation energies were 0.5 eV off for Schottky and Frenkel pairs, nearly all in halides, and a like calculation of neutral oxygen vacancies was 0.8 eV off."}}, "run_times": {"this_property": ["Our DFT code, r²SCAN single point, 2 runs (16 atoms): 10 s (24 k-points) and 51 s (96 k-points) on 4 vCPUs.", "Our DFT code, r²SCAN single point with band energies, 2 runs (16 atoms): 12 s (54 k-points, bands at 4 k-points) and 19 s (48 k-points, bands at 74 k-points) on 16 vCPUs (Intel Xeon).", "Our DFT code, r²SCAN single point with band energies (16 atoms, 48 k-points, bands at 4 k-points): 52 s on 4 vCPUs (Intel Xeon Platinum 8488C).", "Our DFT code, HSE06 single point with band energies (16 atoms, 36 k-points, bands at 1 k-point): 3.7 min on 32 vCPUs (Intel Xeon).", "Our DFT code, HSE06 single point (16 atoms, 36 k-points): 1.9 min on 32 vCPUs (Intel Xeon).", "Our DFT code, r²SCAN DFPT permittivity and Born charges with their ground state (16 atoms, 3×3×3 k-mesh): 8.8 min on 16 vCPUs (AMD EPYC).", "Our DFT code, r²SCAN DFPT Γ-point phonons with their ground state (16 atoms, 3×3×3 k-mesh): 1.7 h on 16 vCPUs (AMD EPYC).", "pydefect, finite-size charge corrections, 12 runs: 2 to 3 s each on 4 vCPUs (Intel Xeon), summing to 25 s.", "Its runs, timed or not, include those on the perfect crystal, and any on an element, but not those behind its hull of competing phases."]}}